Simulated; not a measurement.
{"formula": "LaCu2", "space_group": "P6/mmm", "property": "a calculation that gave no result", "of": {"calculation": "a core-hole calculation", "settings": {"element": "La", "functional": "hse06"}}, "method": {"name": "a core-hole calculation in HSE06, for the crystal as relaxed in r²SCAN", "program": "dft"}, "structure": {"cell": {"a": 4.297, "c": 3.872}, "sites": [["La", "1a", 0, 0, 0], ["Cu", "2d", "1/3", "2/3", 0.5]], "relaxed_in": "r²SCAN", "starting_structure": "a measured one from the Crystallography Open Database"}, "ground_state": {"method": "r²SCAN", "program": "dft", "energy_above_hull_meV_per_atom": 0, "magnetic_order": "none"}, "notes_on_the_results": {"notes": ["The electrons did not reach self-consistency."]}, "run_times": {"this_calculation": ["HSE06 single point (3 atoms, 576 k-points): 42 s on 16 vCPUs (AMD EPYC).", "HSE06 ΔSCF core-level binding energy from a ground state and a spin-polarised core-hole run, with its SCF unconverged (54 atoms, 24 k-points): 81 min on 32 vCPUs (Intel Xeon).", "Together these used 44 vCPU-hours."]}}